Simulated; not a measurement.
{"formula": "Hf4GeSi", "space_group": "P4/mcc", "property": "relaxed structure and formation energy", "method": {"name": "r²SCAN", "program": "dft", "known_error": "On alloys and other crystals with few anions or none in our tests, it missed measured formation enthalpies by 0.05 eV per atom and volumes by 1.5% on average. Its competing phases and elements may have used any of our builds. Put on one zero, their energies agreed within 0.13 meV per atom in nine of ten, but about one magnetic run in fifty ended in another state."}, "notes": ["A learned potential took the relaxation's first steps, and DFT finished it. No distortion of lower symmetry was looked for, except any that an order of spins or orbitals brings, so the crystal may be unstable against one.", "The values with spin–orbit coupling rest on a further run, with no atom moved. All the others leave it out.", "The hull is built from a list of measured and predicted phases of these elements, in the same method. Most of those were relaxed by a learned potential and then loosely by DFT, which in a few left the potential's cell as it was.", "In our tests the cohesive energies of 22 transition metals missed by 0.4 eV per atom on average, and a compound carries its elements' errors in proportion.", "The states at the Fermi level are averaged over about 0.1 eV.", "The formation energy is relative to hcp Hf, diamond Ge and diamond Si.", "Our list of phases has no other structure of this formula, so none was compared."], "values": {"formation_energy_eV_per_atom": -0.754, "energy_above_hull_meV_per_atom": 0, "cohesive_energy_eV_per_atom": 6.42, "band_gap_eV": 0.0, "states_at_fermi_level_per_eV_per_atom": 0.38, "unenhanced_sommerfeld_coefficient_mJ_per_K2_per_mol_of_atoms": 0.89, "density_g_per_cm3": 11.95, "volume_Å3_per_atom": 18.87, "magnetic_order": "none", "formation_energy_with_spin_orbit_eV_per_atom": -0.756, "band_gap_with_spin_orbit_eV": 0.0, "states_at_fermi_level_with_spin_orbit_per_eV_per_atom": 0.38, "dimensions_of_bonding": 3, "is_polar": false, "nearest_neighbours_Å": {"Ge–Ge": 2.61, "Si–Si": 2.61, "Hf–Si": 2.79}, "neighbours": {"Hf": "2 Si at 2.79 Å, 2 Ge at 2.83 Å and 11 Hf at 2.91 to 3.55 Å", "Ge": "2 Ge at 2.61 Å and 8 Hf at 2.83 Å", "Si": "2 Si at 2.61 Å and 8 Hf at 2.79 Å"}, "lowest_mixture_of_other_formulas": [{"formula": "Hf2Ge", "space_group": "I4/mcm", "share_of_atoms": 0.5, "formation_energy_eV_per_atom": -0.718, "structure_is_from": "the Materials Project"}, {"formula": "Hf2Si", "space_group": "I4/mcm", "share_of_atoms": 0.5, "formation_energy_eV_per_atom": -0.789, "structure_is_from": "the Materials Project"}], "energy_above_that_mixture_meV_per_atom": -1}, "structure": {"cell": {"a": 6.582, "c": 5.226}, "sites": [["Hf", "8m", 0.1589, 0.3469, 0], ["Ge", "2a", 0, 0, 0.25], ["Si", "2c", 0.5, 0.5, 0.25]], "relaxed_in": "r²SCAN", "before_relaxation": {"source": "a calculated one from the Alexandria database", "space_group": "P4/mcc", "cell": {"a": 6.613, "c": 5.239}, "sites": [["Hf", "8m", 0.1595, 0.3476, 0], ["Ge", "2a", 0, 0, 0.25], ["Si", "2c", 0.5, 0.5, 0.25]]}}, "notes_on_the_results": {"notes": ["The relaxed crystal is itself among the listed phases, one from Alexandria.", "No lower state came from starting with parallel spins."]}, "run_times": {"relaxation_and_ground_state": ["The learned potential PET-MAD, first guess at the structure, which DFT may not use (12 atoms): 12 s on 4 vCPUs (AMD EPYC).", "r²SCAN single point, 5 runs (12 atoms): from 12 s (144 k-points, light settings) to 31 s (384 k-points) on 4 vCPUs (Intel Xeon), summing to 98 s.", "r²SCAN relaxation (12 atoms, 160 k-points, 4 steps): 10 s on 16 vCPUs (Intel Xeon).", "r²SCAN single point with band energies (12 atoms, 180 k-points, bands at 118 k-points): 17 s on 16 vCPUs (Intel Xeon).", "r²SCAN single point with density of states (12 atoms, 108 k-points, 864-point k-mesh for the density of states): 12 s on 16 vCPUs (Intel Xeon).", "r²SCAN+SOC single point with density of states (12 atoms, 108 k-points, 864-point k-mesh for the density of states): 43 s on 16 vCPUs (Intel Xeon).", "Together these used 29 vCPU-minutes."]}}